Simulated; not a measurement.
{"material": "amorphous Ga₀.₇Zr₀.₃O₁.₆₅ on Si", "family": "amorphous insulators on silicon, germanium and other cubic channels", "design": {"channel": "Si", "host": "Ga", "guest": "Zr", "share": 0.3, "nitrogen": 0}, "what": "one cell of amorphous Ga₀.₇Zr₀.₃O₁.₆₅", "formula": "Ga30Zr13O71", "method": "Quenched from the melt with the learned potential PET-MAD, which also gave the vibrations, and relaxed with its cell in r²SCAN (our DFT code). The gap with vibrations is from one snapshot, so its difference from the gap at rest is noisy. A gap is at Γ. It passes over one filled level for every 20 anions, and up to as many empty ones that are spread over fewer than ten atoms. The optical permittivity is from r²SCAN in VASP.", "check_against_measurements": {"summary": "This method failed its check, against internal photoemission from one group on 12 channels and photoemission from seven groups on silicon. Between channels, a change in the insulator's conduction edge over the channel's valence edge was 0.68 eV off (root mean square), where 0.5 was allowed and predicting no change gives 0.70. A change of insulator was 0.69 eV off for electrons, against 0.64, and 0.87 for holes, against 0.92. Without silica, both were about twice as far off as predicting no change. Against internal photoemission, the conduction edges of insulators other than silica lay 0.5 eV too low on silicon, on average, and 0.5 eV too high on germanium. Barriers for holes were 0.7 eV too high on average, and Al₂O₃'s and HfO₂'s on silicon 0.9 to 2.3 eV too high. Nine of the alloy channels weren't compared, SiGe among them. The channel's gap, which the barrier for electrons subtracts, is unchecked, as are the density, the permittivity and the bonds.", "properties": {}}, "caveats": ["By our own rule, a cell is partly crystallised if its cations' strongest Bragg peak is over half a perfect crystal's. Glassy ones have 0.15 to 0.4 of it, and some lie between.", "The hybrid's gaps of these glasses can miss those of real films by about 2 eV either way. Silica's is 9.9 eV against a measured 8.9 (Afanas'ev and Stesmans, 2000)."], "quench_ps": 15.0, "partly_crystallised": false, "density_g_cm3": 5.057, "optical_permittivity_zz": 3.728, "gap_ev": {"r2scan": 3.526, "hse06": 4.636, "dielectric_dependent_pbe0": 5.558, "dielectric_dependent_pbe0_with_vibrations": 5.174}, "cations": {"Ga": {"anions_around": 4.367, "median_bond_angstrom": 1.872}, "Zr": {"anions_around": 6.462, "median_bond_angstrom": 2.139}}, "largest_force_left_ev_angstrom": 0.055, "structure_from_learned_potential": {"lattice_angstrom": [[11.34, 0.0, 0.0], [0.0, 11.34, 0.0], [0.0, 0.0, 11.34]], "sites_fractional": [["O", 0.9044, 0.8963, 0.1725], ["O", 0.5072, 0.4833, 0.9934], ["Zr", 0.8368, 0.2789, 0.0444], ["Ga", 0.2737, 0.1428, 0.9132], ["Ga", 0.6811, 0.4685, 0.2419], ["O", 0.1425, 0.2458, 0.606], ["O", 0.684, 0.4658, 0.6229], ["Ga", 0.1632, 0.6353, 0.4672], ["Ga", 0.4003, 0.5429, 0.6168], ["O", 0.7268, 0.5938, 0.3337], ["Ga", 0.3995, 0.4212, 0.1], ["O", 0.3174, 0.7967, 0.0442], ["O", 0.8277, 0.6243, 0.5687], ["Ga", 0.7372, 0.7583, 0.3111], ["Ga", 0.0969, 0.4015, 0.627], ["Ga", 0.4687, 0.0986, 0.502], ["Zr", 0.183, 0.841, 0.9091], ["O", 0.5528, 0.1458, 0.3066], ["Ga", 0.9004, 0.2558, 0.7455], ["O", 0.9944, 0.8024, 0.9407], ["O", 0.8603, 0.8695, 0.6573], ["O", 0.1093, 0.4806, 0.4846], ["Zr", 0.3982, 0.6026, 0.3376], ["Ga", 0.4798, 0.1331, 0.1414], ["O", 0.3145, 0.6427, 0.5223], ["O", 0.6676, 0.8923, 0.246], ["O", 0.5548, 0.8493, 0.6742], ["Ga", 0.8038, 0.0486, 0.6566], ["O", 0.4009, 0.5486, 0.7868], ["Ga", 0.1264, 0.3444, 0.0607], ["O", 0.0517, 0.4884, 0.0176], ["O", 0.6771, 0.2559, 0.9544], ["Zr", 0.5693, 0.1298, 0.8779], ["O", 0.2793, 0.9173, 0.5915], ["O", 0.9797, 0.6191, 0.7734], ["Zr", 0.7646, 0.9957, 0.11], ["Ga", 0.922, 0.7626, 0.0801], ["O", 0.1643, 0.4595, 0.7625], ["O", 0.0476, 0.7195, 0.1774], ["O", 0.5678, 0.7149, 0.9356], ["O", 0.1708, 0.4232, 0.2019], ["O", 0.8935, 0.0936, 0.0197], ["O", 0.1933, 0.6501, 0.9459], ["Ga", 0.6078, 0.3954, 0.9071], ["Zr", 0.651, 0.8609, 0.8363], ["O", 0.3367, 0.7764, 0.818], ["O", 0.4339, 0.0991, 0.6648], ["O", 0.153, 0.954, 0.0527], ["O", 0.355, 0.3884, 0.6345], ["O", 0.0869, 0.8476, 0.7444], ["Zr", 0.8266, 0.534, 0.7224], ["Ga", 0.6262, 0.3149, 0.6458], ["O", 0.6123, 0.0759, 0.0611], ["O", 0.2879, 0.2428, 0.7897], ["Zr", 0.3987, 0.656, 0.9465], ["O", 0.7254, 0.501, 0.8721], ["O", 0.4073, 0.9931, 0.193], ["O", 0.8927, 0.1852, 0.4339], ["O", 0.4205, 0.2824, 0.1863], ["Ga", 0.0882, 0.5496, 0.8716], ["Ga", 0.2758, 0.9038, 0.1567], ["O", 0.4966, 0.9513, 0.4449], ["Ga", 0.5073, 0.9044, 0.287], ["O", 0.2031, 0.8722, 0.2933], ["O", 0.2603, 0.9964, 0.8437], ["O", 0.5072, 0.9602, 0.8724], ["O", 0.2162, 0.625, 0.3131], ["O", 0.8812, 0.8047, 0.3748], ["O", 0.1497, 0.1886, 0.0095], ["O", 0.5397, 0.3054, 0.785], ["O", 0.2798, 0.396, 0.9816], ["O", 0.9177, 0.3109, 0.8928], ["Ga", 0.0363, 0.1518, 0.5187], ["Ga", 0.1249, 0.8909, 0.5918], ["Ga", 0.6743, 0.5857, 0.4955], ["Zr", 0.3865, 0.9224, 0.7257], ["O", 0.0521, 0.9905, 0.4809], ["O", 0.3531, 0.2016, 0.461], ["Ga", 0.6203, 0.8913, 0.5341], ["Zr", 0.0347, 0.8941, 0.3076], ["O", 0.5132, 0.5498, 0.4905], ["Ga", 0.9358, 0.7849, 0.7887], ["O", 0.7929, 0.6677, 0.0959], ["Ga", 0.89, 0.7685, 0.53], ["O", 0.6737, 0.3495, 0.3578], ["O", 0.5149, 0.4786, 0.2535], ["O", 0.4204, 0.161, 0.9811], ["Ga", 0.3108, 0.2291, 0.6244], ["Zr", 0.1653, 0.5959, 0.1347], ["O", 0.9534, 0.1183, 0.6705], ["Ga", 0.7154, 0.6424, 0.9597], ["O", 0.0411, 0.0621, 0.2377], ["O", 0.9881, 0.2845, 0.1457], ["O", 0.7528, 0.416, 0.114], ["O", 0.4653, 0.7513, 0.2916], ["O", 0.7964, 0.1596, 0.2229], ["O", 0.0625, 0.7556, 0.5085], ["O", 0.938, 0.3982, 0.6678], ["Ga", 0.9702, 0.2019, 0.2849], ["O", 0.7159, 0.0255, 0.5186], ["O", 0.0972, 0.2478, 0.3803], ["O", 0.7543, 0.2232, 0.68], ["Ga", 0.3161, 0.4027, 0.8109], ["Ga", 0.1787, 0.3828, 0.3613], ["Ga", 0.0462, 0.0763, 0.0734], ["O", 0.7501, 0.8815, 0.9804], ["O", 0.6716, 0.7576, 0.4681], ["O", 0.5747, 0.2347, 0.5133], ["Zr", 0.7181, 0.1779, 0.3853], ["O", 0.7076, 0.0272, 0.789], ["O", 0.3496, 0.5808, 0.1268], ["O", 0.7772, 0.7117, 0.8138], ["O", 0.3339, 0.4217, 0.3796], ["Zr", 0.4784, 0.3191, 0.3598]]}, "structure_after_r2scan": {"lattice_angstrom": [[11.458, 0.13, 0.156], [0.13, 11.441, 0.031], [0.156, 0.031, 11.059]], "sites_fractional": [["O", 0.9076, 0.9027, 0.1673], ["O", 0.5034, 0.4828, 0.9916], ["Zr", 0.8312, 0.2778, 0.0487], ["Ga", 0.2715, 0.1384, 0.9156], ["Ga", 0.6788, 0.4706, 0.2414], ["O", 0.1435, 0.2414, 0.6119], ["O", 0.6876, 0.4685, 0.6234], ["Ga", 0.1587, 0.6313, 0.4703], ["Ga", 0.3967, 0.5414, 0.6174], ["O", 0.7309, 0.588, 0.3346], ["Ga", 0.3955, 0.42, 0.0992], ["O", 0.3177, 0.7966, 0.0428], ["O", 0.8244, 0.6296, 0.5704], ["Ga", 0.7424, 0.7496, 0.298], ["Ga", 0.0971, 0.3965, 0.6327], ["Ga", 0.4736, 0.1016, 0.4878], ["Zr", 0.1851, 0.8399, 0.9057], ["O", 0.5504, 0.1448, 0.3157], ["Ga", 0.8968, 0.2554, 0.744], ["O", 0.9979, 0.7948, 0.9412], ["O", 0.8568, 0.8694, 0.6595], ["O", 0.1101, 0.4774, 0.4877], ["Zr", 0.3954, 0.6046, 0.3373], ["Ga", 0.476, 0.1307, 0.1482], ["O", 0.3079, 0.6399, 0.5236], ["O", 0.6685, 0.8877, 0.2407], ["O", 0.5621, 0.8484, 0.6726], ["Ga", 0.8038, 0.0495, 0.6558], ["O", 0.3958, 0.5482, 0.7886], ["Ga", 0.1217, 0.3457, 0.0611], ["O", 0.0518, 0.492, 0.0181], ["O", 0.6746, 0.2523, 0.961], ["Zr", 0.5659, 0.1293, 0.8817], ["O", 0.2806, 0.9127, 0.588], ["O", 0.9833, 0.6199, 0.7647], ["Zr", 0.7633, 0.9972, 0.109], ["Ga", 0.9234, 0.7639, 0.0838], ["O", 0.1658, 0.4572, 0.7646], ["O", 0.0449, 0.7185, 0.1826], ["O", 0.5704, 0.7153, 0.9399], ["O", 0.1674, 0.4215, 0.2045], ["O", 0.8934, 0.095, 0.0157], ["O", 0.1955, 0.6511, 0.9447], ["Ga", 0.6121, 0.3944, 0.9127], ["Zr", 0.6503, 0.8609, 0.8374], ["O", 0.341, 0.7773, 0.8134], ["O", 0.4322, 0.0967, 0.657], ["O", 0.1514, 0.9506, 0.0534], ["O", 0.3591, 0.3863, 0.6354], ["O", 0.0864, 0.8484, 0.743], ["Zr", 0.8288, 0.536, 0.7235], ["Ga", 0.6284, 0.3196, 0.6458], ["O", 0.6066, 0.0712, 0.0614], ["O", 0.2909, 0.2416, 0.793], ["Zr", 0.4015, 0.6565, 0.9453], ["O", 0.7232, 0.5035, 0.8742], ["O", 0.4058, 0.9912, 0.199], ["O", 0.8971, 0.1914, 0.4311], ["O", 0.4271, 0.2848, 0.1878], ["Ga", 0.0899, 0.5567, 0.8696], ["Ga", 0.2784, 0.9031, 0.1584], ["O", 0.5001, 0.9488, 0.4457], ["Ga", 0.5098, 0.8976, 0.2856], ["O", 0.1992, 0.8709, 0.2956], ["O", 0.2608, 0.9956, 0.8404], ["O", 0.5057, 0.9594, 0.8721], ["O", 0.2144, 0.6251, 0.3131], ["O", 0.8791, 0.8036, 0.3697], ["O", 0.1448, 0.1883, 0.0125], ["O", 0.5428, 0.3055, 0.7898], ["O", 0.2776, 0.3926, 0.9852], ["O", 0.9134, 0.3092, 0.8941], ["Ga", 0.04, 0.1498, 0.5218], ["Ga", 0.1284, 0.8882, 0.5866], ["Ga", 0.6717, 0.59, 0.4977], ["Zr", 0.391, 0.9236, 0.7182], ["O", 0.051, 0.9901, 0.4802], ["O", 0.3561, 0.2078, 0.4576], ["Ga", 0.6279, 0.8928, 0.5287], ["Zr", 0.0324, 0.8946, 0.3057], ["O", 0.5122, 0.5538, 0.4918], ["Ga", 0.937, 0.7841, 0.7887], ["O", 0.7876, 0.6816, 0.1097], ["Ga", 0.8896, 0.7687, 0.5286], ["O", 0.6735, 0.3482, 0.353], ["O", 0.5154, 0.4822, 0.2539], ["O", 0.4135, 0.1553, 0.987], ["Ga", 0.3137, 0.2277, 0.6249], ["Zr", 0.1635, 0.5944, 0.1363], ["O", 0.9517, 0.1159, 0.6724], ["Ga", 0.7154, 0.6415, 0.9688], ["O", 0.0368, 0.0645, 0.2368], ["O", 0.9796, 0.2942, 0.1503], ["O", 0.7466, 0.4254, 0.1033], ["O", 0.4609, 0.7503, 0.2849], ["O", 0.7823, 0.1587, 0.2165], ["O", 0.0598, 0.7563, 0.507], ["O", 0.9382, 0.3973, 0.6685], ["Ga", 0.986, 0.2091, 0.2885], ["O", 0.7216, 0.0251, 0.5134], ["O", 0.1103, 0.2432, 0.3822], ["O", 0.7572, 0.2253, 0.6723], ["Ga", 0.3171, 0.4003, 0.8132], ["Ga", 0.1854, 0.3803, 0.3653], ["Ga", 0.0421, 0.0719, 0.0684], ["O", 0.7558, 0.8873, 0.9741], ["O", 0.6682, 0.7565, 0.4589], ["O", 0.5756, 0.2379, 0.5156], ["Zr", 0.7229, 0.1802, 0.3867], ["O", 0.7005, 0.0309, 0.7863], ["O", 0.3463, 0.5791, 0.1264], ["O", 0.7825, 0.7092, 0.822], ["O", 0.3354, 0.426, 0.3798], ["Zr", 0.4818, 0.3241, 0.3624]]}, "run_times": ["r²SCAN and HSE06 on the channel's crystal in our DFT code (8 atoms): 26 s on 16 vCPUs (Intel Xeon).", "melt, quench and vibrations of the glass with PET-MAD, 6 runs (114 atoms): 2,698 to 2,878 s each on 4 vCPUs (AMD EPYC).", "r²SCAN relaxation of the glass in our DFT code, 6 runs (114 atoms): 90 to 799 s each on 16 vCPUs (AMD EPYC, Intel Xeon).", "levels of the glass in our DFT code, once with HSE06 and twice with dielectric-dependent PBE0, 6 runs (114 atoms): 331 to 737 s each on 16 vCPUs (AMD EPYC, Intel Xeon).", "melt and quench of the insulator on the channel with PET-MAD, 10 runs (226 atoms): 751 to 1,454 s each on 16 vCPUs (AMD EPYC, Intel Xeon).", "r²SCAN relaxation of the stack in our DFT code, 10 runs (226 atoms): 210 to 406 s each on 16 vCPUs (AMD EPYC, Intel Xeon)."]}